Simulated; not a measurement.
{"formula": "SrAg9Sn2", "space_group": "R-3m", "property": "electric field gradients and quadrupole couplings", "method": {"name": "r²SCAN", "program": "dft", "known_error": "In our tests on 74 crystals, 83 quadrupole couplings of various elements lay typically 10% from the measured ones, and within 25% four times in five, though small ones can be far off."}, "notes": ["The gradients are for atoms at rest. Vzz is the tensor's principal value of largest size. A coupling is the size of eQVzz/h, for the isotope's tabulated quadrupole moment Q (Stone, IAEA, INDC(NDS)-0833, 2021). A site's number counts its element's sites in the structure's order.", "Spin–orbit coupling is left out, which can move the gradients at and beside Sn. In our tests it moved some heavy elements' by next to nothing, and Bi's in Bi₂Se₃ by over half."], "caution": "Some of these results are doubtful; see the notes after them.", "structure": {"cell": {"a": 5.637, "c": 27.194}, "sites": [["Sr", "3a", 0, 0, 0], ["Ag", "3b", 0, 0, 0.5], ["Ag", "6c", 0, 0, 0.3342], ["Ag", "18h", 0.1643, 0.8357, 0.2481], ["Sn", "6c", 0, 0, 0.1455]], "relaxed_in": "r²SCAN", "starting_structure": "a calculated one from the Alexandria database"}, "values": {"sites": {"Sr": {"Vzz_1e21_V_per_m2": 2.01, "asymmetry": 0.0, "Vzz_axis": "along c", "isotope": "87Sr", "quadrupole_coupling_size_MHz": 14.8, "highest_NQR_line_MHz": 2.47}, "Ag1": {"Vzz_1e21_V_per_m2": -7.17, "asymmetry": 0.0}, "Ag2": {"Vzz_1e21_V_per_m2": -13.6, "asymmetry": 0.0}, "Ag3": {"Vzz_1e21_V_per_m2": -7.7, "asymmetry": 0.54}, "Sn": {"Vzz_1e21_V_per_m2": -6.55, "asymmetry": 0.0}}}, "ground_state": {"method": "r²SCAN", "program": "dft", "energy_above_hull_meV_per_atom": 105, "magnetic_order": "none"}, "notes_on_the_results": {"notes": ["At Ag1, Ag2, Ag3 and Sn, a coarser mesh of k-points may change the gradient by up to a quarter, or by 0.04 × 10²¹ V/m² where it is small."]}, "run_times": {"this_property": ["r²SCAN single point with electric field gradients (12 atoms, 864 k-points): 23 s on 16 vCPUs (Intel Xeon).", "r²SCAN single point with electric field gradients (12 atoms, 392 k-points): 13 s on 4 vCPUs (AMD EPYC).", "Together these used 7.0 vCPU-minutes."]}}